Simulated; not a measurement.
{"formula": "La9Ru4In5", "space_group": "I4/mmm", "property": "dilute substitutional solute", "of": {"solute": "Mn"}, "method": {"name": "r²SCAN supercell, relaxed in a fixed cell and corrected for its strain", "program": "dft", "known_error": "In pure non-magnetic metals, plain r²SCAN missed 22 measured heats of solution by 0.13 eV on average and up to 0.5, 32 changes of volume by 0.6 Å³ and up to 3.8, with transition metals' the worst, and 18 bindings with a vacancy by 0.07 eV and up to 0.2, and all three heats at saturation were 0.3 to 0.7 eV too high; no compound was checked."}, "notes": ["One atom of Mn took the place of one of In or Ru or La in a supercell of 54 atoms that repeats every 10.9 Å, and the atoms were relaxed in the fixed cell. Each of five unlike sites was calculated.", "An element's sites are numbered in the order in which the structure lists them."], "structure": {"cell": {"a": 10.884, "c": 8.368}, "sites": [["La", "2a", 0, 0, 0], ["La", "16n", 0, 0.2788, 0.3011], ["Ru", "8i", 0.3484, 0, 0], ["In", "2b", 0, 0, 0.5], ["In", "8h", 0.2196, 0.2196, 0]], "relaxed_in": "r²SCAN", "starting_structure": "a calculated one from the Open Quantum Materials Database"}, "values": {"replaces": "In", "site": ["In", "8h", 0.2196, 0.2196, 0], "heat_of_solution_from_its_element_eV": 0.57, "chemical_potential_of_the_replaced_atom_for_that_heat_from_its_element_eV": -0.9, "heat_of_solution_at_saturation_eV": 0.73, "change_of_volume_Å3_per_solute_atom": -3.8, "solute_moment_μB": 4.1}, "ground_state": {"method": "r²SCAN", "program": "dft", "energy_above_hull_meV_per_atom": 0, "magnetic_order": "none"}, "notes_on_the_results": {"notes": ["Its heat of solution on In2 is 0.57 eV, counted from antiferromagnetic δ-Mn (space group Im-3m, lower in r²SCAN than its usual form). That is for the growth of the host that favours the solute most, with a chemical potential, counted from the element at 0 K, of −0.90 eV for In, in equilibrium with solid La₃RuIn from OQMD and solid La₅Ru₃In₂ (structure by analogy). The heat would be 0.80 eV on Ru, 1.10 eV on In1, 1.13 eV on La2 and 1.36 eV on La1, in the growth that favours each. So those differences needn't be site preferences. The Mn prefers the site of In2 to that of Ru by 0.31 eV where the host is grown poorest in In, the site of In2 to that of Ru by 0.18 eV where it is poorest in Ru, and the site of In2 to that of Ru by 0.45 eV where it is poorest in La. At saturation the heat on In2 is 0.73 eV, with chemical potentials, counted from the elements at 0 K, of −0.16 eV for Mn and −0.90 eV for In, in equilibrium with solid La₃RuIn from OQMD, solid Mn₃Ru from our own calculations and solid La₅Ru₃In₂ (structure by analogy). That heat depends on how stable solid La₃RuIn, solid Mn₃Ru and solid La₅Ru₃In₂ really are, for which only a predicted structure was used. The higher the heat at saturation, the less dissolves.", "With the Mn on In2, relaxing moves the nearest atoms: 2 Ru by 0.09 Å inwards. The Mn ends 0.09 Å off the site, and as nearest neighbours has 2 Ru at 2.66 Å. By the cell's stress and the host's bulk modulus, each atom of Mn would shrink the crystal by 3.8 Å³, or 14% of a mean atom's volume. The Mn has a moment of 4.11 μB. A real solute's may fluctuate or be screened, which this calculation can't show, and its size and heat depend on it. The cell has a net moment of 3.73 μB, along the solute's. The host's largest moments, up to 0.15 μB, are on 1 La at 3.4 Å from the solute's site.", "On Ru the Mn would change the volume by +1.8 Å³, ends 0.56 Å off the site, has a moment of 3.75 μB, and has 1 Ru at 2.67 Å, 2 La at 2.98 Å and 2 In at 3.01 Å. On In1 it would change the volume by −1.4 Å³, has a moment of 4.62 μB, and has 8 La at 3.40 Å. On La2 it would change the volume by −11.7 Å³, has a moment of 4.37 μB, and has 3 Ru at 2.81 to 3.13 Å, 3 In at 3.20 to 3.34 Å and 3 La at 3.30 to 3.33 Å. On La1 it would change the volume by −9.8 Å³, has a moment of 4.72 μB, and has 4 In at 3.29 Å, 4 Ru at 3.80 Å and 8 La at 3.86 Å.", "No site between the atoms was calculated. Each cell was relaxed again after the Mn had been pushed 0.3 Å off its place, so that no symmetry could hold it. That gained no more than 0.02 eV. A lower form may still have been missed. Zero-point motion and the entropy of vibrations are left out."]}, "run_times": {"this_property": ["Choice of a supercell: 3 s on 16 vCPUs (AMD EPYC).", "r²SCAN single point, 14 runs: from 68 s (54 atoms, 16 k-points, spin-polarised) to 14 min (54 atoms, 147 k-points, spin-polarised) on 16 vCPUs, summing to 64 min.", "r²SCAN single point (54 atoms, 147 k-points, spin-polarised): 6.7 min on 32 vCPUs (Intel Xeon).", "r²SCAN relaxation in a fixed cell, 20 runs (54 atoms, 16 k-points): from 34 s (4 steps) to 17 min (spin-polarised, 18 steps) on 16 vCPUs, summing to 98 min.", "Together these used 47 vCPU-hours.", "Its runs, timed or not, include those on the perfect crystal, but not any shared ones behind its elements' energies and its competing phases."]}}